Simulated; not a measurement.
{"formula": "Cu2CdSnSe2S2", "space_group": "Fmm2", "property": "Seebeck coefficient against doping and temperature", "of": {"carriers": "electrons"}, "method": {"name": "Boltzmann equation at a constant relaxation time, on r²SCAN's bands with spin–orbit coupling", "program": "The DFT code and BoltzTraP2 26.3.1", "known_error": "In our tests on 18 doped crystals with gaps under 1 eV in r²SCAN, it missed 76 measured coefficients by 24 μV/K in the median, and nine in ten by under 100."}, "notes": ["BoltzTraP2 interpolated the bands from 239 k-points that symmetry leaves distinct, and misses further points near the edges by about 1 meV.", "The undoped values hang on the gap, and the coefficient above all on the assumption that electrons and holes have the same relaxation time.", "Each mass is that of one parabolic band with as many electrons and the same conductivity or Seebeck coefficient. Those are of the electrons alone, and count the undoped crystal's own among them.", "The values without an axis are for grains of all orientations side by side.", "While one sign of carrier conducts, the coefficient depends on how the relaxation time changes with energy, and not on its length. The second set of values has scattering in proportion to the density of states, which in doped crystals missed measurements by more, nearly always falling short, and sometimes had the wrong sign.", "Doping only moves the Fermi level in the static crystal's bands, which is crude at 10²¹ per cm³. Phonon drag and polarons are left out, and whether the crystal can be so doped or so heated isn't calculated.", "The remaining notes are on the crystal's structure and ground state.", "r²SCAN puts Cu's and Ag's filled d levels too high, so such a compound's gap is typically 0.6 to 1.1 eV too narrow, and can close."], "caution": "Some of these results are doubtful; see the notes after them.", "values": {"net_doping_per_cm3": [1e+18, 1e+19, 1e+20, 1e+21], "seebeck_coefficient_microvolt_per_K": {"300 K": [-181, -67, -27, null], "600 K": [-130, -123, -61, null], "900 K": [-87, -115, -99, null]}, "seebeck_coefficient_with_scattering_by_density_of_states_microvolt_per_K": {"300 K": [-121, -17, 6, null], "600 K": [-118, -51, 13, null], "900 K": [-85, -65, 8, null]}, "seebeck_coefficient_by_axis_microvolt_per_K": {"a": {"300 K": [-184, -68, -27, null], "600 K": [-139, -125, -63, null], "900 K": [-91, -118, -104, null]}, "b": {"300 K": [-181, -68, -28, null], "600 K": [-104, -122, -65, null], "900 K": [-58, -101, -106, null]}, "c": {"300 K": [-179, -66, -26, null], "600 K": [-143, -123, -57, null], "900 K": [-106, -123, -89, null]}}, "conductivity_over_relaxation_time_1e18_per_ohm_m_s": {"300 K": [0.28, 1.9, 9.8, null], "600 K": [0.72, 1.8, 9.4, null], "900 K": [1.9, 2.4, 8.7, null]}, "conductivity_over_relaxation_time_by_axis_1e18_per_ohm_m_s": {"a": {"300 K": [0.26, 1.8, 9.3, null], "600 K": [0.67, 1.7, 9.0, null], "900 K": [1.8, 2.3, 8.5, null]}, "b": {"300 K": [0.24, 1.7, 8.9, null], "600 K": [0.66, 1.6, 8.6, null], "900 K": [1.8, 2.2, 8.0, null]}, "c": {"300 K": [0.33, 2.3, 11, null], "600 K": [0.82, 2.1, 11, null], "900 K": [2.1, 2.7, 9.7, null]}}, "undoped_seebeck_coefficient_microvolt_per_K": {"300 K": -241, "600 K": -116, "900 K": -82}, "undoped_seebeck_coefficient_with_scattering_by_density_of_states_microvolt_per_K": {"300 K": -272, "600 K": -128, "900 K": -88}, "undoped_seebeck_coefficient_by_axis_microvolt_per_K": {"a": {"300 K": -272, "600 K": -128, "900 K": -86}, "b": {"300 K": -190, "600 K": -83, "900 K": -51}, "c": {"300 K": -258, "600 K": -134, "900 K": -103}}, "undoped_conductivity_over_relaxation_time_1e18_per_ohm_m_s": {"300 K": 0.047, "600 K": 0.64, "900 K": 1.9}, "undoped_conductivity_over_relaxation_time_by_axis_1e18_per_ohm_m_s": {"a": {"300 K": 0.042, "600 K": 0.6, "900 K": 1.8}, "b": {"300 K": 0.043, "600 K": 0.6, "900 K": 1.8}, "c": {"300 K": 0.055, "600 K": 0.73, "900 K": 2.1}}, "undoped_carriers_of_each_sign_per_cm3": {"300 K": 1.5e+17, "600 K": 2.8e+18, "900 K": 1.1e+19}, "fermi_level_above_the_conduction_band_bottom_eV": {"300 K": [0.02, 0.15, 0.45, null], "600 K": [0.04, 0.13, 0.43, null], "900 K": [0.1, 0.14, 0.39, null]}, "conductivity_mass_in_electron_masses": {"300 K": [0.1, 0.15, 0.29, null], "600 K": [0.14, 0.16, 0.3, null], "900 K": [0.19, 0.2, 0.32, null]}, "seebeck_mass_in_electron_masses": {"300 K": [0.083, 0.11, 0.19, null], "600 K": [0.1, 0.12, 0.22, null], "900 K": [0.14, 0.14, 0.26, null]}, "highest_power_factor_over_relaxation_time_1e10_W_per_m_K2_s": {"300 K": 0.98, "600 K": 4.9, "900 K": 12}, "doping_at_that_power_factor_per_cm3": {"300 K": 2e+18, "600 K": 2e+20, "900 K": 2e+20}, "seebeck_coefficient_at_that_power_factor_microvolt_per_K": {"300 K": -129, "600 K": -62, "900 K": -94}, "with_a_coefficient_of_at_least_100_microvolt_per_K": {"highest_power_factor_over_relaxation_time_1e10_W_per_m_K2_s": {"600 K": 2.9, "900 K": 8.2}, "doping_at_that_power_factor_per_cm3": {"600 K": 2e+19, "900 K": 9e+19}, "seebeck_coefficient_at_that_power_factor_microvolt_per_K": {"600 K": -101, "900 K": -100}}, "gap_of_these_bands_eV": 0.18}, "structure": {"cell": {"a": 8.08, "b": 8.071, "c": 11.194}, "sites": [["Cu", "8b", 0.25, 0.25, 0], ["Cd", "4a", 0, 0, 0.2282], ["Sn", "4a", 0, 0, 0.7345], ["Se", "8d", 0.2464, 0, 0.8776], ["S", "8c", 0, 0.2393, 0.5976]], "relaxed_in": "r²SCAN", "starting_structure": "a calculated one from the Open Quantum Materials Database"}, "ground_state": {"method": "r²SCAN", "program": "dft", "energy_above_hull_meV_per_atom": 20, "magnetic_order": "none"}, "notes_on_the_results": {"notes": ["The undoped crystal's own electrons and holes change the coefficient by 10 μV/K or more up to 10¹⁸ per cm³ at 600 K and up to 10¹⁹ at 900 K, and the second set's often at heavier doping and lower temperature too. Those values hang on the gap, and on giving electrons and holes the same relaxation time. r²SCAN usually makes a gap too narrow. HSE06 gives these bands a gap of 0.82 eV.", "The bands have a gap of 0.18 eV, against a gap of 0.19 eV without spin–orbit coupling.", "Within 0.3 eV of their bottom, the conduction bands have minima at Γ (one valley).", "A null Seebeck coefficient at one doping is where the Fermi level would lie over 0.5 eV beyond the gap, which wasn't calculated.", "The highest power factor is sought among the dopings of 10¹⁷ to 10²¹ per cm³ that give the coefficient the carriers' own sign, and leave the Fermi level within 0.5 eV of the gap. At 600 and 900 K it is still rising at one of those limits. At 600 and 900 K its coefficient is under 100 μV/K in size, so the carriers' own conduction of heat would leave a poor thermoelectric."]}, "run_times": {"this_property": ["r²SCAN+SOC single point with band energies, 4 runs (8 atoms, 5×5×5 k-mesh): from 22 s (bands at 27 k-points) to 62 s (bands at 99 k-points) on 16 vCPUs (AMD EPYC), summing to 2.8 min.", "BoltzTraP2, band interpolation and Boltzmann transport (8 atoms, 12 bands, 239 irreducible k-points): 11 s on 4 vCPUs (AMD EPYC).", "BoltzTraP2, band interpolation and search for valleys (8 atoms, 12 bands, 239 irreducible k-points): 9 s on 4 vCPUs (AMD EPYC).", "Together these used 46 vCPU-minutes."]}}